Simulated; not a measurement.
{"formula": "BaMgSnSb2", "space_group": "Cmc2_1", "property": "lattice thermal conductivity", "of": {"temperature_K": 300}, "method": {"name": "the phonons' Boltzmann equation with three-phonon, four-phonon and isotope scattering but none by electrons, and wave-like tunnelling between branches, on forces from r²SCAN+rVV10", "program": "The DFT code, phono3py 4.13 and FourPhonon 1.3, with our own scripts for the force constants", "known_error": "In our test on six metals, against the lattice's part in published calculations that have the electrons' scattering, three came within 15% and three were about 2 to 4 times too high, and four carbides and nitrides that we checked for their high values were 4 to 9 times too high."}, "notes": ["The crystal is taken as perfectly ordered, and any mixing of its elements on one kind of site, as in a solid solution, would usually lower the conductivity, and greatly if their masses differ widely.", "The conductivity is a mean over directions, for the perfect lattice as it is at 0 K, whether or not that survives to this temperature.", "The force constants were fitted to the forces in 142 randomly displaced supercells, without the long-range forces of Born charges, which need a gap.", "The strongest bonds set the cubic forces' share, which says little of a loosely held atom.", "The carriers' medians are weighted by the heat that each mode carries, and that of the free path needn't be the product of the other two. These medians follow whichever modes still carry the heat, so more scattering can raise them.", "Branches are counted from the lowest at each wavevector.", "The phonons' mesh has 810 wavevectors, and a listed mode's share of the heat is that of all its equivalent wavevectors together. The modes nearest Γ also stand for the longer waves that the mesh misses, so their shares, and those of the lowest frequencies, depend on the mesh.", "Tunnelling between branches is in the conductivity, and is left out of the shares of the heat and of the medians.", "An element's sites are numbered in the order in which the structure lists them.", "The heat capacity and the diffusivity too are the vibrations' alone.", "The supercells' electrons are smeared by 0.2 eV, which weakens any anomaly that comes from the Fermi surface.", "Wavevectors q are in the reciprocal axes of the conventional cell. After ≡ comes the shortest equivalent one.", "The values leave out spin–orbit coupling."], "values": {"conductivity_W_per_m_K": 1.2, "conductivity_by_axis_W_per_m_K": {"a": 1.5, "b": 1.2, "c": 0.87}, "isotopically_pure_conductivity_W_per_m_K": 1.2, "conductivity_in_100_nm_grains_W_per_m_K": 0.92, "conductivity_by_axis_within_one_100_nm_grain_W_per_m_K": {"a": 1.2, "b": 0.85, "c": 0.69}, "frequency_below_which_heat_is_carried_in_100_nm_grains_cm-1": {"50%": 37, "90%": 83}, "percent_of_heat_by_the_lowest_three_branches_in_100_nm_grains": 65, "lattice_thermal_diffusivity_mm2_per_s": 0.99, "isochoric_heat_capacity_MJ_per_m3_K": 1.22, "heat_carriers": {"median_free_path_nm": 22, "median_speed_km_per_s": 1.6, "median_lifetime_ps": 11, "percent_of_heat_capacity_that_carries_half_the_heat": 0.99}, "frequency_below_which_heat_is_carried_cm-1": {"50%": 32, "90%": 76}, "percent_of_heat_by_frequency_cm-1": {"0 to 10": 6, "10 to 20": 18, "20 to 30": 21, "30 to 40": 19, "40 to 50": 12, "50 to 60": 7, "60 to 70": 4, "70 to 80": 4, "80 to 90": 2, "90 to 100": 3, "over 100": 3}, "percent_of_heat_by_branch": {"1": 23, "2": 24, "3": 26, "4": 5, "5": 4, "6": 2, "7 to 30": 16}, "modes_that_carry_the_most_heat": [{"branch": 3, "at": "q = (0, 1/3, 0)", "equivalent_wavevectors": 2, "frequency_cm-1": 21, "speed_km_per_s": 3.4, "lifetime_ps": 42, "percent_of_heat": 3.1}, {"branch": 3, "at": "q = (0, 1/3, 1/9)", "equivalent_wavevectors": 4, "frequency_cm-1": 24, "speed_km_per_s": 3.1, "lifetime_ps": 31, "percent_of_heat": 2.9}, {"branch": 3, "at": "q = (1/15, 1/3, 1/9)", "equivalent_wavevectors": 8, "frequency_cm-1": 32, "speed_km_per_s": 3.5, "lifetime_ps": 14, "percent_of_heat": 2.7}, {"branch": 3, "at": "q = (1/15, 0, 0)", "equivalent_wavevectors": 2, "frequency_cm-1": 17, "speed_km_per_s": 3.6, "lifetime_ps": 42, "percent_of_heat": 2.4}, {"branch": 2, "at": "q = (1/15, 1/3, 0)", "equivalent_wavevectors": 4, "frequency_cm-1": 14, "speed_km_per_s": 1.9, "lifetime_ps": 63, "percent_of_heat": 2.2}, {"branch": 3, "at": "q = (1/15, 1/3, 0)", "equivalent_wavevectors": 4, "frequency_cm-1": 30, "speed_km_per_s": 3.7, "lifetime_ps": 15, "percent_of_heat": 2.1}, {"branch": 3, "at": "q = (1/15, 0, 1/9)", "equivalent_wavevectors": 4, "frequency_cm-1": 22, "speed_km_per_s": 3.3, "lifetime_ps": 22, "percent_of_heat": 2.0}, {"branch": 1, "at": "q = (0, 1/3, 0)", "equivalent_wavevectors": 2, "frequency_cm-1": 10, "speed_km_per_s": 1.6, "lifetime_ps": 120, "percent_of_heat": 1.8}], "heat_capacity_weighted_anharmonic_linewidth_percent_of_frequency": 2.1, "cubic_forces_at_classical_thermal_displacements_percent_of_harmonic": 24, "four_phonon_percent_of_heat_carrying_phonons_scattering": 8, "tunnelling_percent_of_conductivity": 8}, "structure": {"cell": {"a": 4.845, "b": 18.042, "c": 7.518}, "sites": [["Ba", "4a", 0, 0.186, 0], ["Mg", "4a", 0, 0.4005, 0.1082], ["Sn", "4a", 0, 0.0266, 0.3012], ["Sb", "4a", 0, 0.1722, 0.5026], ["Sb", "4a", 0, 0.4515, 0.4742]], "relaxed_in": "r²SCAN+rVV10", "starting_structure": "a calculated one from the Open Quantum Materials Database"}, "ground_state": {"method": "r²SCAN+rVV10", "program": "dft", "energy_above_hull_meV_per_atom": 78, "magnetic_order": "none"}, "notes_on_the_results": {"notes": ["In r²SCAN+rVV10 the crystal has no gap, or one of under 0.1 eV. Heat that electrons carry, which is most of a good metal's, is left out, and so is their scattering of phonons. In our test, InAs, InSb and black phosphorus, whose calculated gaps are under 0.1 eV, came within 13% of their measured conductivities. Cu, TiC and θ-TaN came within 15% of the lattice's part in published calculations that have that scattering, but W was 4 times as high. Al was about 2 to 3.5 times as high as published even without it. TiN, HfN, TaC and NbC, which were checked for their high values, were 4 to 9 times as high as published lattice parts.", "The conductivity would be 9% higher without four-phonon scattering, and 1% lower in the relaxation-time approximation.", "Our own correction for the longest sound waves, which phono3py's mesh samples poorly, gives 12% of the conductivity.", "The grains' walls are taken to scatter every phonon. The conductivity in grains includes 0.10 W/(m K) of tunnelling, which was calculated again with the walls' scattering added to the modes' widths. The values by axis within one grain include tunnelling.", "Tunnelling isn't calculated again for the mean values without four-phonon scattering and with one isotope of each element, but is held at 0.10 W/(m K).", "By the fitted force constants, the lowest optical mode at Γ is 45 cm⁻¹, moving the atoms mostly along b, with 54% of its kinetic energy on Sb (28% on Sb2 and 26% on Sb1), 26% on Sn and 17% on Ba; and the lowest mode of the waves that double the cell, at the zone-boundary point q = (1, 0, 0) ≡ (0, 1, 0), is 24 cm⁻¹, moving the atoms mostly along c, with 55% of its kinetic energy on Sb (37% on Sb2 and 18% on Sb1), 28% on Sn and 10% on Ba. Under 40 cm⁻¹ the fit can be off by tens of cm⁻¹, and can hide a weak instability. A mode can be low because its atoms are heavy, so these shares needn't show which atom is held most loosely.", "A separate calculation of its harmonic spectrum, by frozen waves, found no imaginary mode at its own wavevectors."]}, "run_times": {"this_property": ["Drawing of randomly displaced supercells: 2 s on 4 vCPUs (Intel Xeon).", "r²SCAN+rVV10 single point, 146 runs: from 10 s (30 atoms, 18 k-points) to 63 s (50 atoms, 18 k-points) on 16 vCPUs, summing to 61 min.", "phono3py and FourPhonon, phonon Boltzmann transport with three-phonon scattering and randomly sampled four-phonon processes, after a fit of force constants to given forces (10 atoms, 810 three-phonon q-points): 3.1 min on 16 vCPUs (Intel Xeon).", "Together these used 17 vCPU-hours."]}}